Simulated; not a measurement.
{"material": "amorphous Hf₀.₆La₀.₄O₁.₈ on monolayer MoTe₂", "family": "amorphous insulators on monolayer channels", "design": {"channel": "MoTe2", "host": "Hf", "guest": "La", "share": 0.4, "nitrogen": 0}, "what": "one cell of amorphous Hf₀.₆La₀.₄O₁.₈", "formula": "Hf21La14O63", "method": "Quenched from the melt with the learned potential PET-MAD, which also gave the vibrations, and relaxed with its cell in r²SCAN (our DFT code). The gap with vibrations is from one snapshot, so its difference from the gap at rest is noisy. A gap is at Γ. It passes over one filled level for every 20 anions, and up to as many empty ones that are spread over fewer than ten atoms. The optical permittivity is from r²SCAN in VASP.", "check_against_measurements": {"summary": "This method failed its check, against 20 barriers for holes by photoemission on MoS₂ and WS₂ of one or more layers. A change of insulator was 1.31 eV off (root mean square), where 0.5 was allowed and predicting no change gives 1.28. The values were 1.0 eV off, and the worst, one each of TiO₂ and ZnO, 2.5 eV. Three changes of channel on silica were 0.95 eV off, against 0.57. Six conduction edges by internal photoemission were from 0.4 eV too low to 1.4 eV too high. These figures are from before hydrogen was tethered to the anions in the melt. The channel's gap, which the barrier for electrons subtracts, is unchecked, as are the density, the permittivity and the bonds.", "properties": {}}, "caveats": ["By our own rule, a cell is partly crystallised if its cations' strongest Bragg peak is over half a perfect crystal's. Glassy ones have 0.15 to 0.4 of it, and some lie between.", "The hybrid's gaps of these glasses can miss those of real films by about 2 eV either way. Silica's is 9.9 eV against a measured 8.9 (Afanas'ev and Stesmans, 2000)."], "quench_ps": 14.1, "partly_crystallised": false, "density_g_cm3": 7.894, "optical_permittivity_zz": 4.172, "gap_ev": {"r2scan": 4.372, "hse06": 5.464, "dielectric_dependent_pbe0": 6.117, "dielectric_dependent_pbe0_with_vibrations": 5.857}, "cations": {"Hf": {"anions_around": 6.095, "median_bond_angstrom": 2.089}, "La": {"anions_around": 7.286, "median_bond_angstrom": 2.509}}, "largest_force_left_ev_angstrom": 0.04, "structure_from_learned_potential": {"lattice_angstrom": [[11.191, 0.0, 0.0], [0.0, 11.191, 0.0], [0.0, 0.0, 11.191]], "sites_fractional": [["O", 0.843, 0.6889, 0.4163], ["La", 0.431, 0.3799, 0.566], ["O", 0.1129, 0.4811, 0.3455], ["O", 0.8493, 0.3603, 0.0715], ["Hf", 0.2261, 0.3676, 0.2484], ["La", 0.1275, 0.2351, 0.6043], ["O", 0.4012, 0.3783, 0.3462], ["La", 0.0186, 0.5317, 0.0832], ["O", 0.3095, 0.5628, 0.5165], ["O", 0.1884, 0.0336, 0.5205], ["Hf", 0.257, 0.0955, 0.185], ["O", 0.3332, 0.6244, 0.2876], ["O", 0.7651, 0.1005, 0.3586], ["O", 0.3334, 0.2091, 0.5707], ["O", 0.2494, 0.8024, 0.4408], ["Hf", 0.1748, 0.5562, 0.632], ["Hf", 0.5891, 0.055, 0.3166], ["Hf", 0.3676, 0.0613, 0.487], ["O", 0.7239, 0.1193, 0.6709], ["Hf", 0.8944, 0.7599, 0.5722], ["O", 0.8162, 0.6326, 0.1151], ["O", 0.3971, 0.0557, 0.3069], ["La", 0.9929, 0.0555, 0.3629], ["Hf", 0.7944, 0.7282, 0.9594], ["O", 0.3272, 0.2585, 0.1355], ["O", 0.0694, 0.6574, 0.5199], ["O", 0.8149, 0.8872, 0.8738], ["O", 0.0971, 0.1463, 0.7876], ["O", 0.8383, 0.5482, 0.8997], ["La", 0.5962, 0.9466, 0.7017], ["O", 0.4922, 0.8465, 0.8662], ["O", 0.8601, 0.1635, 0.8974], ["Hf", 0.7001, 0.2406, 0.8078], ["O", 0.524, 0.6844, 0.6656], ["O", 0.4246, 0.9242, 0.5808], ["O", 0.5716, 0.3345, 0.716], ["O", 0.8147, 0.3567, 0.7228], ["O", 0.6125, 0.0985, 0.8916], ["O", 0.3519, 0.0174, 0.038], ["La", 0.449, 0.7296, 0.4545], ["Hf", 0.7128, 0.4839, 0.057], ["Hf", 0.0469, 0.8498, 0.1214], ["Hf", 0.1796, 0.652, 0.3588], ["O", 0.2514, 0.3993, 0.6891], ["O", 0.0378, 0.3795, 0.9035], ["O", 0.2331, 0.4832, 0.0951], ["La", 0.7773, 0.0187, 0.0347], ["O", 0.9295, 0.1408, 0.5575], ["Hf", 0.751, 0.2017, 0.5094], ["La", 0.9043, 0.4925, 0.4503], ["O", 0.7709, 0.872, 0.6246], ["O", 0.0013, 0.8921, 0.4935], ["O", 0.0321, 0.4317, 0.6126], ["O", 0.1796, 0.2003, 0.3171], ["O", 0.2477, 0.7201, 0.6913], ["O", 0.5826, 0.5963, 0.3653], ["O", 0.136, 0.9664, 0.2253], ["La", 0.9179, 0.0206, 0.7341], ["Hf", 0.5, 0.9053, 0.0389], ["O", 0.2172, 0.9286, 0.7612], ["O", 0.0933, 0.5873, 0.7999], ["O", 0.5584, 0.1225, 0.4825], ["Hf", 0.2228, 0.0608, 0.888], ["O", 0.6789, 0.8326, 0.0586], ["O", 0.1035, 0.9232, 0.9623], ["O", 0.1412, 0.1418, 0.0349], ["O", 0.9904, 0.7294, 0.9795], ["Hf", 0.3974, 0.7083, 0.7943], ["La", 0.5019, 0.2231, 0.0339], ["O", 0.5838, 0.0405, 0.1311], ["O", 0.0896, 0.7006, 0.2101], ["O", 0.3397, 0.2005, 0.8755], ["O", 0.2763, 0.7276, 0.9377], ["O", 0.5988, 0.8876, 0.363], ["La", 0.3966, 0.6138, 0.0928], ["O", 0.6591, 0.355, 0.4661], ["Hf", 0.807, 0.2769, 0.2358], ["O", 0.0175, 0.8196, 0.7069], ["La", 0.7172, 0.7459, 0.2665], ["O", 0.8911, 0.893, 0.1813], ["O", 0.7554, 0.4542, 0.2517], ["O", 0.4572, 0.795, 0.1578], ["O", 0.4156, 0.5423, 0.8508], ["O", 0.8864, 0.2921, 0.3937], ["Hf", 0.9417, 0.4752, 0.7714], ["Hf", 0.992, 0.24, 0.0154], ["La", 0.6427, 0.5276, 0.7596], ["Hf", 0.5742, 0.4257, 0.3123], ["O", 0.8507, 0.5986, 0.6555], ["Hf", 0.1621, 0.8662, 0.5838], ["O", 0.5475, 0.4642, 0.1326], ["O", 0.6387, 0.6232, 0.9472], ["O", 0.6478, 0.3587, 0.9383], ["O", 0.6285, 0.2483, 0.2292], ["Hf", 0.1252, 0.774, 0.851], ["O", 0.9036, 0.1462, 0.1535], ["La", 0.2599, 0.3857, 0.8949], ["O", 0.0642, 0.3389, 0.1528]]}, "structure_after_r2scan": {"lattice_angstrom": [[11.076, 0.135, -0.452], [0.135, 11.397, 0.245], [-0.452, 0.245, 11.192]], "sites_fractional": [["O", 0.8299, 0.6869, 0.4119], ["La", 0.4156, 0.3849, 0.562], ["O", 0.1384, 0.4736, 0.3343], ["O", 0.851, 0.3723, 0.0794], ["Hf", 0.2366, 0.3527, 0.247], ["La", 0.1083, 0.2407, 0.5896], ["O", 0.4095, 0.3807, 0.3376], ["La", 0.0149, 0.5275, 0.1064], ["O", 0.3012, 0.5661, 0.5267], ["O", 0.1744, 0.032, 0.509], ["Hf", 0.2637, 0.0895, 0.1722], ["O", 0.3438, 0.6441, 0.3074], ["O", 0.7637, 0.1026, 0.3404], ["O", 0.3241, 0.2122, 0.555], ["O", 0.2435, 0.7968, 0.4521], ["Hf", 0.1712, 0.5583, 0.6437], ["Hf", 0.5928, 0.0244, 0.3231], ["Hf", 0.343, 0.0716, 0.4665], ["O", 0.7283, 0.1294, 0.6782], ["Hf", 0.8841, 0.7654, 0.5615], ["O", 0.8142, 0.6301, 0.1102], ["O", 0.4064, 0.0383, 0.3004], ["La", 0.9942, 0.0385, 0.3483], ["Hf", 0.79, 0.732, 0.9547], ["O", 0.3313, 0.2532, 0.1262], ["O", 0.0624, 0.6436, 0.5148], ["O", 0.7982, 0.8926, 0.8678], ["O", 0.0914, 0.1531, 0.7722], ["O", 0.8351, 0.5546, 0.8994], ["La", 0.5973, 0.9584, 0.6984], ["O", 0.4929, 0.8574, 0.8627], ["O", 0.8603, 0.1676, 0.9041], ["Hf", 0.7008, 0.2487, 0.8054], ["O", 0.5127, 0.6866, 0.6745], ["O", 0.4176, 0.9388, 0.569], ["O", 0.5715, 0.349, 0.7041], ["O", 0.8133, 0.3709, 0.7367], ["O", 0.6135, 0.1101, 0.8882], ["O", 0.3519, 0.0123, 0.0352], ["La", 0.4528, 0.7377, 0.4645], ["Hf", 0.7047, 0.4885, 0.0485], ["Hf", 0.0579, 0.8478, 0.1146], ["Hf", 0.1843, 0.6415, 0.3733], ["O", 0.2505, 0.3981, 0.6902], ["O", 0.0358, 0.3832, 0.9173], ["O", 0.2299, 0.4736, 0.0987], ["La", 0.7786, 0.0195, 0.0374], ["O", 0.9274, 0.1132, 0.5583], ["Hf", 0.755, 0.1794, 0.5028], ["La", 0.8624, 0.4879, 0.4688], ["O", 0.7674, 0.8809, 0.6133], ["O", 0.9983, 0.8783, 0.4775], ["O", 0.0234, 0.4353, 0.6279], ["O", 0.2142, 0.18, 0.3196], ["O", 0.248, 0.7207, 0.7039], ["O", 0.5914, 0.5729, 0.4072], ["O", 0.1492, 0.9628, 0.2159], ["La", 0.9221, 0.0155, 0.7454], ["Hf", 0.5033, 0.9004, 0.0363], ["O", 0.2074, 0.9336, 0.7579], ["O", 0.0997, 0.5876, 0.8091], ["O", 0.5793, 0.1033, 0.4793], ["Hf", 0.2181, 0.0626, 0.8803], ["O", 0.6841, 0.8332, 0.0575], ["O", 0.0896, 0.9268, 0.9473], ["O", 0.1373, 0.1414, 0.0234], ["O", 0.9921, 0.7284, 0.977], ["Hf", 0.4062, 0.7062, 0.8118], ["La", 0.5042, 0.2137, 0.0252], ["O", 0.5889, 0.0344, 0.1341], ["O", 0.1066, 0.6973, 0.2066], ["O", 0.3344, 0.1962, 0.8721], ["O", 0.2864, 0.7518, 0.9474], ["O", 0.6114, 0.8626, 0.3713], ["La", 0.3677, 0.6221, 0.1099], ["O", 0.6791, 0.3395, 0.4594], ["Hf", 0.815, 0.2837, 0.2417], ["O", 0.0153, 0.8154, 0.6989], ["La", 0.6878, 0.71, 0.2529], ["O", 0.9108, 0.8992, 0.175], ["O", 0.7713, 0.4607, 0.2677], ["O", 0.4797, 0.7855, 0.158], ["O", 0.3927, 0.5455, 0.8798], ["O", 0.9071, 0.2839, 0.4039], ["Hf", 0.9436, 0.4845, 0.7817], ["Hf", 0.987, 0.244, 0.023], ["La", 0.6514, 0.5344, 0.7454], ["Hf", 0.5814, 0.4265, 0.3142], ["O", 0.8417, 0.6083, 0.6555], ["Hf", 0.161, 0.8671, 0.5832], ["O", 0.5646, 0.5255, 0.1503], ["O", 0.6324, 0.6349, 0.9249], ["O", 0.6401, 0.3649, 0.9357], ["O", 0.6336, 0.2845, 0.201], ["Hf", 0.1249, 0.7739, 0.8519], ["O", 0.9018, 0.152, 0.1573], ["La", 0.2537, 0.3827, 0.902], ["O", 0.0676, 0.3246, 0.1655]]}, "run_times": ["r²SCAN and HSE06 on the channel in our DFT code, 2 runs (3 to 12 atoms): 17 to 235 s each on 16 vCPUs (AMD EPYC, Intel Xeon).", "melt, quench and vibrations of the glass with PET-MAD, 6 runs (98 atoms): 1,473 to 1,861 s each on 4 vCPUs (AMD EPYC).", "r²SCAN relaxation of the glass in our DFT code, 6 runs (98 atoms): 194 to 507 s each on 16 vCPUs (AMD EPYC, Intel Xeon).", "levels of the glass in our DFT code, once with HSE06 and twice with dielectric-dependent PBE0, 6 runs (98 atoms): 481 to 1,260 s each on 16 vCPUs (AMD EPYC, Intel Xeon).", "melt and quench of the film with PET-MAD, 16 runs (138 atoms): 2,335 to 3,879 s each on 4 vCPUs (AMD EPYC).", "relaxation of the sheet on the film with PET-MAD and D3, 16 runs (174 atoms): 405 to 807 s each on 4 vCPUs (AMD EPYC).", "r²SCAN+rVV10 relaxation of the stack in our DFT code, 16 runs (174 atoms): 125 to 255 s each on 16 vCPUs (AMD EPYC, Intel Xeon)."]}